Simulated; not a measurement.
{"formula": "Zr2Pt2InSb", "space_group": "I-42d", "property": "infrared spectrum", "method": {"name": "r²SCAN, from the harmonic vibrations at Γ and the Born charges", "program": "dft", "known_error": "In our tests of r²SCAN on 200 measured infrared and Raman lines of 41 crystals, half of the frequencies were within 1.6% and nine in ten within 7%, soft ones worst, but no intensity was compared with a measurement."}, "notes": ["By symmetry, the optical modes are 2A1 + 4B1, seen in Raman spectra alone; 4B2 + 10E, seen in both Raman and infrared spectra; and 3A2, seen in neither.", "Only a few kinds of bond are examined in naming a mode's motion, so it may also stretch others.", "The lines are at their harmonic, transverse frequencies. Stability away from Γ wasn't calculated. Intensities are areas, averaged over directions and for a mole of the formula as it's written. A relative one has the largest as 100, and is null where symmetry forbids the line. Brackets give the direction of the field that is absorbed. Only the main shares of the kinetic energy are given.", "The values leave out spin–orbit coupling.", "The remaining notes are on the crystal's structure and ground state.", "In an intermetallic compound, boride, carbide or silicide of a transition metal, the gap in r²SCAN can be too wide as well as too narrow.", "With spin–orbit coupling a gap in r²SCAN is usually too narrow, so it needn't be nearer the real one than the gap without."], "values": {"infrared_active_lines": 14, "strongest_line_cm-1": 187, "its_intensity_km_per_mol": 378, "total_intensity_km_per_mol": 982, "highest_polar_longitudinal_frequency_cm-1": 223, "lines": [{"frequency_cm-1": 96, "symmetry": "E (⊥ c)", "relative_intensity": 0, "raman_active": true, "kinetic_energy": "Pt 79%"}, {"frequency_cm-1": 98, "symmetry": "E (⊥ c)", "relative_intensity": 0, "raman_active": true, "kinetic_energy": "Pt 68%, In 29%"}, {"frequency_cm-1": 108, "symmetry": "B2 (∥ c)", "relative_intensity": 0, "raman_active": true, "kinetic_energy": "Pt 65%, Sb 18%, In 17%"}, {"frequency_cm-1": 109, "symmetry": "B1", "relative_intensity": null, "raman_active": true, "kinetic_energy": "Pt 54%, In 38%"}, {"frequency_cm-1": 113, "symmetry": "E (⊥ c)", "relative_intensity": 0, "raman_active": true, "kinetic_energy": "Sb 37%, In 32%, Zr 29%"}, {"frequency_cm-1": 114, "symmetry": "B1", "relative_intensity": null, "raman_active": true, "kinetic_energy": "Sb 46%, Zr 28%"}, {"frequency_cm-1": 117, "symmetry": "A2", "relative_intensity": null, "raman_active": false, "kinetic_energy": "Pt 97%"}, {"frequency_cm-1": 117, "symmetry": "A1", "relative_intensity": null, "raman_active": true, "kinetic_energy": "Pt 97%"}, {"frequency_cm-1": 126, "symmetry": "E (⊥ c)", "relative_intensity": 0, "raman_active": true, "kinetic_energy": "Zr 40%, In 33%, Pt 20%"}, {"frequency_cm-1": 134, "symmetry": "E (⊥ c)", "relative_intensity": 0, "raman_active": true, "kinetic_energy": "Sb 41%, Zr 36%", "motion": "stretches Pt–Sb"}, {"frequency_cm-1": 137, "symmetry": "A2", "relative_intensity": null, "raman_active": false, "kinetic_energy": "Pt 100%"}, {"frequency_cm-1": 162, "symmetry": "B2 (∥ c)", "relative_intensity": 29, "raman_active": true, "kinetic_energy": "Sb 46%, Pt 35%, In 19%", "motion": "stretches Pt–Sb"}, {"frequency_cm-1": 162, "symmetry": "E (⊥ c)", "relative_intensity": 73, "raman_active": true, "kinetic_energy": "Pt 38%, Sb 31%, In 30%", "motion": "stretches Pt–Sb"}, {"frequency_cm-1": 167, "symmetry": "B2 (∥ c)", "relative_intensity": 8, "raman_active": true, "kinetic_energy": "In 40%, Pt 37%, Sb 21%"}, {"frequency_cm-1": 167, "symmetry": "B1", "relative_intensity": null, "raman_active": true, "kinetic_energy": "Sb 37%, Pt 34%, In 29%", "motion": "stretches Pt–Sb"}, {"frequency_cm-1": 187, "symmetry": "E (⊥ c)", "relative_intensity": 100, "raman_active": true, "kinetic_energy": "Zr 77%"}, {"frequency_cm-1": 189, "symmetry": "B2 (∥ c)", "relative_intensity": 47, "raman_active": true, "kinetic_energy": "Zr 74%"}, {"frequency_cm-1": 190, "symmetry": "A1", "relative_intensity": null, "raman_active": true, "kinetic_energy": "Zr 97%"}, {"frequency_cm-1": 190, "symmetry": "A2", "relative_intensity": null, "raman_active": false, "kinetic_energy": "Zr 97%"}, {"frequency_cm-1": 207, "symmetry": "E (⊥ c)", "relative_intensity": 0, "raman_active": true, "kinetic_energy": "Zr 61%, In 24%"}, {"frequency_cm-1": 211, "symmetry": "E (⊥ c)", "relative_intensity": 0, "raman_active": true, "kinetic_energy": "Zr 63%, Sb 24%"}, {"frequency_cm-1": 219, "symmetry": "B1", "relative_intensity": null, "raman_active": true, "kinetic_energy": "Zr 67%, In 19%"}, {"frequency_cm-1": 223, "symmetry": "E (⊥ c)", "relative_intensity": 2, "raman_active": true, "kinetic_energy": "Zr 70%, Sb 20%"}]}, "structure": {"cell": {"a": 6.374, "c": 12.792}, "sites": [["Zr", "8c", 0, 0, 0.2454], ["Pt", "8d", 0.2548, 0.25, 0.125], ["In", "4a", 0, 0, 0], ["Sb", "4b", 0, 0, 0.5]], "relaxed_in": "r²SCAN", "starting_structure": "a calculated one from the Open Quantum Materials Database"}, "ground_state": {"method": "r²SCAN", "program": "dft", "energy_above_hull_meV_per_atom": 0, "magnetic_order": "none"}, "notes_on_the_results": {"notes": ["The Born charges, as means over directions and each element's atoms, are 2.62 for Zr, −3.88 for Pt, 1.27 for In and 1.26 for Sb."]}, "run_times": {"this_property": ["r²SCAN DFPT Γ-point phonons, permittivity and Born charges with their ground state (12 atoms, 5×5×5 k-mesh, further k-points of its own for the field's response): 74 s on 16 vCPUs (AMD EPYC)."]}}